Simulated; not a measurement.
{"series": "Cu between the atoms in ZnO, at each charge, as a scatterer of heat", "what_changes": "the charge", "about": "These values are gathered from the members' own records, and the series may have further members that aren't given here. A pair of members is compared in the methods that have both. The methods disagree on it if two put it in opposite orders, each by more than any stated margin, and it's otherwise too close to tell if one is within that margin. Signs are counted likewise. A percentage is null where the mean size is within the margin. Agreement between methods doesn't show that they're right.", "quantities": [{"quantity": "the thermal resistivity that 1e20 defects per cm³ add at 300 K, in m K/kW", "methods_and_checks": ["Each value is from VASP's force constants in that method, our T-matrix for one defect, and phono3py's Boltzmann equation, with our own sum over the three lowest branches. HSE06 and PBEsol take part of their force constants from r²SCAN, so the three aren't independent. Scattering by free carriers is left out, and for dopants that give them the measured added resistivity is typically four times r²SCAN's. For other impurities r²SCAN's is typically off by a factor of 1.6, either way. Both missed our pass mark of 1.5. Defects nearly always lower the conductivity, so the tally of signs says little here."], "members": [{"member": "a charge of +2", "r²SCAN": 37.5}, {"member": "a charge of +1", "r²SCAN": 18.3, "HSE06": 13.3, "PBEsol": 18.4}]}, {"quantity": "the fall in the conductivity, as a mean over directions, at 300 K with 1e20 defects per cm³, in per cent", "methods_and_checks": ["Each value is from VASP's force constants in that method, our T-matrix for one defect, and phono3py's Boltzmann equation, with our own sum over the three lowest branches. HSE06 and PBEsol take part of their force constants from r²SCAN, so the three aren't independent. Scattering by free carriers is left out, and for dopants that give them the measured added resistivity is typically four times r²SCAN's. For other impurities r²SCAN's is typically off by a factor of 1.6, either way. Both missed our pass mark of 1.5. Defects nearly always lower the conductivity, so the tally of signs says little here."], "members": [{"member": "a charge of +2", "r²SCAN": 63.1}, {"member": "a charge of +1", "r²SCAN": 45.4, "HSE06": 40.7, "PBEsol": 44.7}]}]}